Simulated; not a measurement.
{"formula": "C4H4Br2O4", "space_group": "P2_1/c", "property": "orbital make-up of the electronic states", "method": {"name": "r²SCAN+rVV10, with Löwdin's projections of the states", "program": "our DFT code", "known_error": "In our tests on 61 crystals, our DFT code and VASP agreed within 0.05 eV on a centre and 1 point on a share nine times in ten, but another choice of orbitals often changes a share by 10 to 60% of itself, and typically moves a centre by 0.1 eV, or by 0.3 for an early metal's d and 0.7 for a metal's p."}, "notes": ["Our DFT code projects the states on free atoms' orbitals, made orthogonal by Löwdin's method, and our own script averages over energy, so counts and shares are approximate.", "A shell's centre is the mean energy of the middle 80% of its filled states, over all its element's atoms, and its marks are the means around their 10% and 90% points. Its count includes its share of the bonds, so a formally empty shell has one too.", "Energies are from the valence-band top, and states are counted down to −12 eV. A shell may have gaps between its marks, so its centre is a mean and needn't be a level. Weight in a distant band can pull a mark far out, and the centre too.", "The shares of the highest filled and the lowest empty state are means over any states that are degenerate with them. Those within 0.3 eV can differ, since a flatter band nearby can outweigh that state.", "The rest of the states lies in shells that aren't named, such as most elements' outer s, or in no orbital, as between the atoms.", "These states are calculated without spin–orbit coupling, which would split Br 4p.", "The remaining notes are on the crystal's structure and ground state.", "In a crystal of molecules, the gap in r²SCAN+rVV10 was typically 35 to 45% narrower than by G₀W₀ in our tests."], "caution": "Some of these results are doubtful; see the notes after them.", "values": {"filled_shells": {"C 2p": {"electrons_per_atom": 2.2, "centre_eV": -5.6, "lower_mark_eV": -9.0, "upper_mark_eV": -2.5}, "H 1s": {"electrons_per_atom": 0.5, "centre_eV": -6.61, "lower_mark_eV": -10.6, "upper_mark_eV": -2.4}, "O 2p": {"electrons_per_atom": 4.6, "centre_eV": -3.95, "lower_mark_eV": -8.4, "upper_mark_eV": -1.1}, "Br 4p": {"electrons_per_atom": 5.0, "centre_eV": -1.38, "lower_mark_eV": -4.4, "upper_mark_eV": -0.3}}, "shares_within_0.3_eV_of_the_valence_band_top_percent": {"Br 4p": 80, "O 2p": 12, "C 2p": 4, "H 1s": 2, "the rest": 1}, "shares_within_0.3_eV_of_the_conduction_band_bottom_percent": {"C 2p": 38, "Br 4p": 29, "O 2p": 19, "H 1s": 1, "the rest": 13}, "shares_of_the_highest_filled_state_percent": {"Br 4p": 84, "O 2p": 10, "C 2p": 4, "H 1s": 2, "the rest": 1}, "shares_of_the_lowest_empty_state_percent": {"C 2p": 40, "Br 4p": 28, "O 2p": 19, "the rest": 13}}, "structure": {"cell": {"a": 12.589, "b": 5.967, "c": 10.054, "beta": 112.01}, "sites": [["C", "4e", 0.1407, 0.1344, 0.3138], ["C", "4e", 0.1473, 0.6308, 0.5792], ["C", "4e", 0.252, 0.0256, 0.323], ["C", "4e", 0.2543, 0.5108, 0.6755], ["H", "4e", 0.0429, 0.168, 0.4186], ["H", "4e", 0.0559, 0.6811, 0.3818], ["H", "4e", 0.2652, 0.1444, 0.1252], ["H", "4e", 0.2661, 0.6281, 0.8855], ["O", "4e", 0.0806, 0.2396, 0.2078], ["O", "4e", 0.0868, 0.734, 0.6287], ["O", "4e", 0.1182, 0.0997, 0.429], ["O", "4e", 0.129, 0.607, 0.4431], ["Br", "4e", 0.3747, 0.2298, 0.4343], ["Br", "4e", 0.3841, 0.701, 0.6858]], "relaxed_in": "r²SCAN+rVV10", "starting_structure": "a measured one from the Crystallography Open Database"}, "ground_state": {"method": "r²SCAN+rVV10", "program": "our DFT code", "energy_above_hull_meV_per_atom": 145, "magnetic_order": "none"}, "notes_on_the_results": {"notes": ["What a shell has below the lowest energy that is counted, as in the 2s bands of N, O and F, is left out, so its count can be short. That limit may run through a band here, so the marks and centres of H 1s may depend on it.", "The remaining notes are on the crystal's structure and ground state.", "Its volume ends 6% smaller than in the measured structure from which it began. The calculation leaves out thermal and zero-point expansion.", "Another structure of this formula, a measured one (COD 2207889) in space group C2/c, lies 12 meV per atom below the crystal."]}, "run_times": {"this_property": ["Our DFT code, r²SCAN+rVV10 single point with density of states (56 atoms, 45 k-points, 300-point k-mesh for the density of states): 2.6 min on 16 vCPUs (Intel Xeon)."]}}